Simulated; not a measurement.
{"material": "amorphous Si₀.₇Ho₀.₃O₁.₈₅ on GaN", "family": "amorphous insulators on GaN and silicon carbide", "design": {"channel": "GaN", "host": "Si", "guest": "Ho", "share": 0.3, "nitrogen": 0}, "what": "one periodic stack of amorphous Si₀.₇Ho₀.₃O₁.₈₅ and GaN(0001), with two interfaces", "formula": "Ga120Ho12H18N120O83Si28", "method": "Quenched from the melt with the learned potential PET-MAD, and partly relaxed in r²SCAN (our DFT code) with the channel's inner planes held. The barriers use this stack's line-up, HSE06 edges for the channel, and dielectric-dependent PBE0 edges for the vibrating glass. The channel is two mirrored halves, whose backs are capped with hydrogen and face each other across a gap.", "check_against_measurements": {"summary": "Barriers for holes were compared with 18 photoemission values from three groups, mostly of simple oxides on GaN. A change of insulator within one group's values was 0.63 eV off, against 1.03 eV for predicting no change, but among the metal oxides alone it was hardly better than predicting no change. Barriers for electrons failed the same check (1.6 eV off, no better than no change), and oxynitrides, the interface's own dipole and the other properties are unchecked.", "properties": {"barrier for holes": {"bar": "missed, with an error in a change of 0.63 eV, where 0.5 was allowed and predicting no change gives 1.03", "least_change_taken_as_resolved": "0.65 eV"}}, "failed": {"barrier for electrons": "an error in a change of 1.63 eV, against a bar of 0.50 and 1.60 for predicting no change"}}, "known_limit": "Against 12 measured cases on GaN and SiC, ten of this method's conduction edges were within about 0.8 eV, as often high as low. MgO's was about 3 eV too low, and that of an oxide of Al and Ti 1.5 eV too high. So a change in the barrier for electrons between insulators was no better than predicting none. Where our DFT code holds a lanthanide's 4f shell in the core, it uses pslibrary's PAW files with an added f projector. That projector was set by agreement with VASP, so a repeat in VASP isn't wholly independent.", "caveats": ["The learned potential treated Ho as Y. DFT has Ho with its 4f shell in the core, so the edges leave out any 4f levels.", "By our own rule, a cell is partly crystallised if its cations' strongest Bragg peak is over half a perfect crystal's. Glassy ones have 0.15 to 0.4 of it, and some lie between.", "The hybrid's gaps of these glasses can miss those of real films by about 2 eV either way. Silica's is 9.9 eV against a measured 8.9 (Afanas'ev and Stesmans, 2000), and MgO's barriers on GaN are 2.3 eV for holes and 0.1 for electrons, against a measured 1.2 and 2.8 (Supardan and colleagues, 2019)."], "against_photoemission": "This very pair wasn't compared. In the check's SiO₂ on GaN, the barrier for holes is within 0.1 eV of the median of 2 series of measurements (whose values span 1.2 eV). This design may miss by another amount.", "quench_ps": 13.8, "partly_crystallised": false, "strongest_bragg_peak_of_the_cations": 0.218, "barriers_ev": {"electrons": 3.78, "holes": 1.098}, "r2scan_gap_at_one_k_point_ev": 1.549, "largest_force_left_ev_angstrom": 0.131, "structure_from_learned_potential": {"lattice_angstrom": [[9.567, 5.524, 0.0], [-9.567, 5.524, 0.0], [0.0, 0.0, 47.619]], "sites_fractional": [["Ga", 0.0004, 0.4996, 0.59], ["Ga", 0.1663, 0.8322, 0.5907], ["Ga", 0.9914, 0.9999, 0.5917], ["Ga", 0.1669, 0.3338, 0.5826], ["Ga", 0.3363, 0.671, 0.591], ["Ga", 0.3389, 0.1694, 0.5878], ["Ga", 0.5014, 0.4991, 0.5888], ["Ga", 0.6651, 0.8378, 0.5866], ["Ga", 0.5003, 0.9992, 0.5925], ["Ga", 0.6678, 0.3329, 0.5867], ["Ga", 0.8328, 0.668, 0.5822], ["Ga", 0.8317, 0.1657, 0.5893], ["N", 0.166, 0.6655, 0.5762], ["N", 0.3322, 0.999, 0.5763], ["N", 0.1651, 0.1639, 0.5772], ["N", 0.3352, 0.5013, 0.5761], ["N", 0.4969, 0.8344, 0.575], ["N", 0.5021, 0.3351, 0.5736], ["N", 0.6653, 0.6679, 0.5752], ["N", 0.8342, 0.0034, 0.5741], ["N", 0.6661, 0.1653, 0.5758], ["N", 0.8354, 0.5019, 0.575], ["N", 0.0001, 0.8375, 0.5767], ["N", 0.9991, 0.3325, 0.5754], ["Ga", 0.1671, 0.6669, 0.5354], ["Ga", 0.3342, 0.9992, 0.5354], ["Ga", 0.1663, 0.1644, 0.5345], ["Ga", 0.3351, 0.5024, 0.5342], ["Ga", 0.4988, 0.8341, 0.5348], ["Ga", 0.5002, 0.3334, 0.5337], ["Ga", 0.6652, 0.667, 0.5336], ["Ga", 0.8339, 0.0009, 0.5342], ["Ga", 0.6656, 0.1646, 0.5349], ["Ga", 0.8338, 0.4989, 0.5336], ["Ga", 0.0026, 0.8361, 0.5346], ["Ga", 0.998, 0.3329, 0.534], ["N", 0.0, 0.5, 0.5212], ["N", 0.1667, 0.8333, 0.5212], ["N", 0.0, 0.0, 0.5212], ["N", 0.1667, 0.3333, 0.5212], ["N", 0.3333, 0.6667, 0.5212], ["N", 0.3333, 0.1667, 0.5212], ["N", 0.5, 0.5, 0.5212], ["N", 0.6667, 0.8333, 0.5212], ["N", 0.5, 0.0, 0.5212], ["N", 0.6667, 0.3333, 0.5212], ["N", 0.8333, 0.6667, 0.5212], ["N", 0.8333, 0.1667, 0.5212], ["Ga", 0.0, 0.5, 0.4801], ["Ga", 0.1667, 0.8333, 0.4801], ["Ga", 0.0, 0.0, 0.4801], ["Ga", 0.1667, 0.3333, 0.4801], ["Ga", 0.3333, 0.6667, 0.4801], ["Ga", 0.3333, 0.1667, 0.4801], ["Ga", 0.5, 0.5, 0.4801], ["Ga", 0.6667, 0.8333, 0.4801], ["Ga", 0.5, 0.0, 0.4801], ["Ga", 0.6667, 0.3333, 0.4801], ["Ga", 0.8333, 0.6667, 0.4801], ["Ga", 0.8333, 0.1667, 0.4801], ["N", 0.1667, 0.6667, 0.4667], ["N", 0.3333, 1.0, 0.4667], ["N", 0.1667, 0.1667, 0.4667], ["N", 0.3333, 0.5, 0.4667], ["N", 0.5, 0.8333, 0.4667], ["N", 0.5, 0.3333, 0.4667], ["N", 0.6667, 0.6667, 0.4667], ["N", 0.8333, 1.0, 0.4667], ["N", 0.6667, 0.1667, 0.4667], ["N", 0.8333, 0.5, 0.4667], ["N", 0.0, 0.8333, 0.4667], ["N", 1.0, 0.3333, 0.4667], ["Ga", 0.1667, 0.6667, 0.4256], ["Ga", 0.3333, 1.0, 0.4256], ["Ga", 0.1667, 0.1667, 0.4256], ["Ga", 0.3333, 0.5, 0.4256], ["Ga", 0.5, 0.8333, 0.4256], ["Ga", 0.5, 0.3333, 0.4256], ["Ga", 0.6667, 0.6667, 0.4256], ["Ga", 0.8333, 1.0, 0.4256], ["Ga", 0.6667, 0.1667, 0.4256], ["Ga", 0.8333, 0.5, 0.4256], ["Ga", 0.0, 0.8333, 0.4256], ["Ga", 1.0, 0.3333, 0.4256], ["N", 0.0, 0.5, 0.4121], ["N", 0.1667, 0.8333, 0.4121], ["N", 0.0, 0.0, 0.4121], ["N", 0.1667, 0.3333, 0.4121], ["N", 0.3333, 0.6667, 0.4121], ["N", 0.3333, 0.1667, 0.4121], ["N", 0.5, 0.5, 0.4121], ["N", 0.6667, 0.8333, 0.4121], ["N", 0.5, 0.0, 0.4121], ["N", 0.6667, 0.3333, 0.4121], ["N", 0.8333, 0.6667, 0.4121], ["N", 0.8333, 0.1667, 0.4121], ["Ga", 0.0, 0.5, 0.371], ["Ga", 0.1667, 0.8333, 0.371], ["Ga", 0.0, 0.0, 0.371], ["Ga", 0.1667, 0.3333, 0.371], ["Ga", 0.3333, 0.6667, 0.371], ["Ga", 0.3333, 0.1667, 0.371], ["Ga", 0.5, 0.5, 0.371], ["Ga", 0.6667, 0.8333, 0.371], ["Ga", 0.5, 0.0, 0.371], ["Ga", 0.6667, 0.3333, 0.371], ["Ga", 0.8333, 0.6667, 0.371], ["Ga", 0.8333, 0.1667, 0.371], ["N", 0.1667, 0.6667, 0.3576], ["N", 0.3333, 1.0, 0.3576], ["N", 0.1667, 0.1667, 0.3576], ["N", 0.3333, 0.5, 0.3576], ["N", 0.5, 0.8333, 0.3576], ["N", 0.5, 0.3333, 0.3576], ["N", 0.6667, 0.6667, 0.3576], ["N", 0.8333, 1.0, 0.3576], ["N", 0.6667, 0.1667, 0.3576], ["N", 0.8333, 0.5, 0.3576], ["N", 0.0, 0.8333, 0.3576], ["N", 1.0, 0.3333, 0.3576], ["H", 0.3333, 1.0, 0.3362], ["H", 0.1667, 0.1667, 0.3362], ["H", 0.3333, 0.5, 0.3362], ["H", 0.5, 0.8333, 0.3362], ["H", 0.6667, 0.6667, 0.3362], ["H", 0.6667, 0.1667, 0.3362], ["H", 0.8333, 0.5, 0.3362], ["H", 0.0, 0.8333, 0.3362], ["H", 1.0, 0.3333, 0.3362], ["Ga", 0.0059, 0.5081, 0.0041], ["Ga", 0.1703, 0.8281, 0.9977], ["Ga", 0.0005, 0.0085, 0.9993], ["Ga", 0.1724, 0.3406, 0.9991], ["Ga", 0.3461, 0.6698, 0.0014], ["Ga", 0.3267, 0.1615, 0.0012], ["Ga", 0.5025, 0.4967, 0.9994], ["Ga", 0.6721, 0.8323, 0.0015], ["Ga", 0.4846, 0.9886, 0.0009], ["Ga", 0.6649, 0.3262, 0.9985], ["Ga", 0.8303, 0.6614, 0.9987], ["Ga", 0.8319, 0.1672, 0.9966], ["N", 0.177, 0.6673, 0.0143], ["N", 0.325, 0.9967, 0.0152], ["N", 0.1648, 0.172, 0.0137], ["N", 0.3397, 0.5005, 0.0137], ["N", 0.508, 0.8367, 0.0149], ["N", 0.4991, 0.3281, 0.0127], ["N", 0.6657, 0.6609, 0.0142], ["N", 0.8343, 0.0065, 0.0136], ["N", 0.6603, 0.1587, 0.0111], ["N", 0.8329, 0.4946, 0.0135], ["N", 0.9985, 0.8353, 0.011], ["N", 0.9997, 0.335, 0.012], ["Ga", 0.169, 0.6681, 0.0552], ["Ga", 0.3319, 0.9993, 0.0552], ["Ga", 0.1659, 0.1671, 0.0544], ["Ga", 0.3345, 0.4998, 0.0545], ["Ga", 0.5017, 0.8342, 0.0552], ["Ga", 0.5, 0.3328, 0.0541], ["Ga", 0.6664, 0.6655, 0.0546], ["Ga", 0.8338, 0.0014, 0.0542], ["Ga", 0.6662, 0.1654, 0.0534], ["Ga", 0.8324, 0.4993, 0.0547], ["Ga", 0.9998, 0.834, 0.053], ["Ga", 0.9998, 0.3321, 0.054], ["N", 0.0, 0.5, 0.068], ["N", 0.1667, 0.8333, 0.068], ["N", 0.0, 0.0, 0.068], ["N", 0.1667, 0.3333, 0.068], ["N", 0.3333, 0.6667, 0.068], ["N", 0.3333, 0.1667, 0.068], ["N", 0.5, 0.5, 0.068], ["N", 0.6667, 0.8333, 0.068], ["N", 0.5, 0.0, 0.068], ["N", 0.6667, 0.3333, 0.068], ["N", 0.8333, 0.6667, 0.068], ["N", 0.8333, 0.1667, 0.068], ["Ga", 0.0, 0.5, 0.1091], ["Ga", 0.1667, 0.8333, 0.1091], ["Ga", 0.0, 0.0, 0.1091], ["Ga", 0.1667, 0.3333, 0.1091], ["Ga", 0.3333, 0.6667, 0.1091], ["Ga", 0.3333, 0.1667, 0.1091], ["Ga", 0.5, 0.5, 0.1091], ["Ga", 0.6667, 0.8333, 0.1091], ["Ga", 0.5, 0.0, 0.1091], ["Ga", 0.6667, 0.3333, 0.1091], ["Ga", 0.8333, 0.6667, 0.1091], ["Ga", 0.8333, 0.1667, 0.1091], ["N", 0.1667, 0.6667, 0.1225], ["N", 0.3333, 1.0, 0.1225], ["N", 0.1667, 0.1667, 0.1225], ["N", 0.3333, 0.5, 0.1225], ["N", 0.5, 0.8333, 0.1225], ["N", 0.5, 0.3333, 0.1225], ["N", 0.6667, 0.6667, 0.1225], ["N", 0.8333, 1.0, 0.1225], ["N", 0.6667, 0.1667, 0.1225], ["N", 0.8333, 0.5, 0.1225], ["N", 0.0, 0.8333, 0.1225], ["N", 1.0, 0.3333, 0.1225], ["Ga", 0.1667, 0.6667, 0.1636], ["Ga", 0.3333, 1.0, 0.1636], ["Ga", 0.1667, 0.1667, 0.1636], ["Ga", 0.3333, 0.5, 0.1636], ["Ga", 0.5, 0.8333, 0.1636], ["Ga", 0.5, 0.3333, 0.1636], ["Ga", 0.6667, 0.6667, 0.1636], ["Ga", 0.8333, 1.0, 0.1636], ["Ga", 0.6667, 0.1667, 0.1636], ["Ga", 0.8333, 0.5, 0.1636], ["Ga", 0.0, 0.8333, 0.1636], ["Ga", 1.0, 0.3333, 0.1636], ["N", 0.0, 0.5, 0.1771], ["N", 0.1667, 0.8333, 0.1771], ["N", 0.0, 0.0, 0.1771], ["N", 0.1667, 0.3333, 0.1771], ["N", 0.3333, 0.6667, 0.1771], ["N", 0.3333, 0.1667, 0.1771], ["N", 0.5, 0.5, 0.1771], ["N", 0.6667, 0.8333, 0.1771], ["N", 0.5, 0.0, 0.1771], ["N", 0.6667, 0.3333, 0.1771], ["N", 0.8333, 0.6667, 0.1771], ["N", 0.8333, 0.1667, 0.1771], ["Ga", 0.0, 0.5, 0.2182], ["Ga", 0.1667, 0.8333, 0.2182], ["Ga", 0.0, 0.0, 0.2182], ["Ga", 0.1667, 0.3333, 0.2182], ["Ga", 0.3333, 0.6667, 0.2182], ["Ga", 0.3333, 0.1667, 0.2182], ["Ga", 0.5, 0.5, 0.2182], ["Ga", 0.6667, 0.8333, 0.2182], ["Ga", 0.5, 0.0, 0.2182], ["Ga", 0.6667, 0.3333, 0.2182], ["Ga", 0.8333, 0.6667, 0.2182], ["Ga", 0.8333, 0.1667, 0.2182], ["N", 0.1667, 0.6667, 0.2316], ["N", 0.3333, 1.0, 0.2316], ["N", 0.1667, 0.1667, 0.2316], ["N", 0.3333, 0.5, 0.2316], ["N", 0.5, 0.8333, 0.2316], ["N", 0.5, 0.3333, 0.2316], ["N", 0.6667, 0.6667, 0.2316], ["N", 0.8333, 1.0, 0.2316], ["N", 0.6667, 0.1667, 0.2316], ["N", 0.8333, 0.5, 0.2316], ["N", 0.0, 0.8333, 0.2316], ["N", 1.0, 0.3333, 0.2316], ["H", 0.3333, 1.0, 0.253], ["H", 0.1667, 0.1667, 0.253], ["H", 0.3333, 0.5, 0.253], ["H", 0.5, 0.8333, 0.253], ["H", 0.6667, 0.6667, 0.253], ["H", 0.6667, 0.1667, 0.253], ["H", 0.8333, 0.5, 0.253], ["H", 0.0, 0.8333, 0.253], ["H", 1.0, 0.3333, 0.253], ["O", 0.9855, 0.4765, 0.6275], ["O", 0.4727, 0.6511, 0.6885], ["O", 0.6524, 0.4655, 0.9148], ["O", 0.8244, 0.2356, 0.6968], ["O", 0.93, 0.8138, 0.9398], ["O", 0.0989, 0.6111, 0.8686], ["Ho", 0.2084, 0.8683, 0.7338], ["O", 0.3471, 0.2126, 0.8725], ["O", 0.9926, 0.65, 0.9138], ["O", 0.165, 0.1157, 0.915], ["Ho", 0.3553, 0.7906, 0.8742], ["O", 0.8759, 0.1761, 0.8942], ["Si", 0.4313, 0.138, 0.8853], ["O", 0.2077, 0.7979, 0.8322], ["O", 0.7076, 0.6355, 0.7469], ["Si", 0.9124, 0.2295, 0.7227], ["Ho", 0.517, 0.8219, 0.6616], ["O", 0.7439, 0.9708, 0.6705], ["Ho", 0.37, 0.5335, 0.9318], ["Si", 0.6738, 0.8088, 0.8944], ["Si", 0.041, 0.7616, 0.9384], ["O", 0.9904, 0.787, 0.7301], ["O", 0.9977, 0.3201, 0.8463], ["O", 0.5315, 0.2971, 0.7214], ["O", 0.0883, 0.1644, 0.8662], ["O", 0.015, 0.3967, 0.7324], ["O", 0.381, 0.2006, 0.6257], ["O", 0.0822, 0.1004, 0.7676], ["O", 0.4227, 0.2998, 0.7676], ["Si", 0.8445, 0.6325, 0.8012], ["O", 0.6232, 0.4687, 0.8604], ["O", 0.7964, 0.9182, 0.9154], ["O", 0.1583, 0.8238, 0.6288], ["O", 0.4094, 0.1302, 0.9194], ["O", 0.9302, 0.6502, 0.8304], ["O", 0.8514, 0.2911, 0.8012], ["Si", 0.8476, 0.8955, 0.946], ["O", 0.4272, 0.395, 0.818], ["Ho", 0.692, 0.1608, 0.9248], ["Si", 0.2553, 0.0617, 0.934], ["O", 0.6399, 0.3121, 0.9583], ["O", 0.5392, 0.3241, 0.6697], ["O", 0.5505, 0.6713, 0.907], ["Ho", 0.8251, 0.3312, 0.6588], ["O", 0.6773, 0.8654, 0.6239], ["Si", 0.5235, 0.3427, 0.6369], ["O", 0.844, 0.0534, 0.8432], ["O", 0.3237, 0.7258, 0.9188], ["O", 0.3882, 0.6872, 0.8404], ["Si", 0.5803, 0.4354, 0.8275], ["Si", 0.0722, 0.6463, 0.8363], ["O", 0.5593, 0.9502, 0.9326], ["Ho", 0.2107, 0.5709, 0.7687], ["Si", 0.6435, 0.4588, 0.9488], ["Si", 0.8629, 0.7701, 0.7492], ["O", 0.0758, 0.5366, 0.8137], ["O", 0.7124, 0.8157, 0.9651], ["Ho", 0.0332, 0.247, 0.9325], ["O", 0.6404, 0.2505, 0.7662], ["Ho", 0.3244, 0.0001, 0.654], ["O", 0.3599, 0.3748, 0.6958], ["O", 0.9902, 0.5222, 0.6838], ["Si", 0.0101, 0.3633, 0.8136], ["Si", 0.0881, 0.5186, 0.7088], ["O", 0.3951, 0.9966, 0.8712], ["Si", 0.6841, 0.4168, 0.8851], ["Si", 0.7391, 0.337, 0.7921], ["Si", 0.2201, 0.2222, 0.8876], ["Si", 0.715, 0.8984, 0.8477], ["Si", 0.9967, 0.5282, 0.8964], ["O", 0.7554, 0.7976, 0.8659], ["O", 0.7759, 0.5817, 0.9638], ["O", 0.8358, 0.5023, 0.7835], ["O", 0.2032, 0.4975, 0.6901], ["O", 0.8456, 0.906, 0.7448], ["O", 0.0081, 0.1555, 0.7166], ["O", 0.3219, 0.8314, 0.6765], ["O", 0.4452, 0.9026, 0.8072], ["O", 0.8391, 0.1991, 0.9577], ["O", 0.3437, 0.6687, 0.6286], ["Ho", 0.5168, 0.5361, 0.7683], ["O", 0.6801, 0.5817, 0.8092], ["O", 0.9537, 0.0037, 0.629], ["O", 0.0696, 0.7073, 0.9677], ["O", 0.4271, 0.6673, 0.7859], ["O", 0.9681, 0.0409, 0.9608], ["O", 0.0391, 0.4365, 0.9146], ["O", 0.6117, 0.8961, 0.8744], ["O", 0.6379, 0.3301, 0.818], ["O", 0.8297, 0.1547, 0.6283], ["O", 0.5226, 0.4799, 0.6259], ["O", 0.1753, 0.6551, 0.7279], ["Si", 0.4709, 0.7702, 0.813], ["O", 0.5041, 0.4664, 0.9591], ["Si", 0.2923, 0.8918, 0.8035], ["O", 0.6657, 0.3431, 0.6254], ["Si", 0.8112, 0.0008, 0.6404], ["O", 0.4931, 0.9956, 0.6303], ["O", 0.6022, 0.2439, 0.885], ["O", 0.854, 0.1433, 0.7523], ["O", 0.4129, 0.6964, 0.9645], ["O", 0.2494, 0.3658, 0.9014], ["Si", 0.4241, 0.2717, 0.6963], ["Ho", 0.2454, 0.2009, 0.7975], ["Ho", 0.1659, 0.6487, 0.6526], ["O", 0.64, 0.841, 0.8181], ["O", 0.8414, 0.4469, 0.8819], ["O", 0.3888, 0.0541, 0.7473], ["O", 0.3462, 0.5215, 0.7381], ["O", 0.3685, 0.9015, 0.9687], ["O", 0.2649, 0.1105, 0.9653], ["Si", 0.4918, 0.2162, 0.7517], ["O", 0.9115, 0.7711, 0.7828], ["O", 0.1253, 0.3558, 0.7943], ["Si", 0.9463, 0.1785, 0.8644], ["O", 0.3115, 0.1102, 0.6905], ["Si", 0.4154, 0.8239, 0.9452], ["Si", 0.9553, 0.0705, 0.7475], ["Si", 0.3535, 0.5155, 0.7038], ["O", 0.2201, 0.7852, 0.7768], ["O", 0.1859, 0.897, 0.9279], ["O", 0.2843, 0.0311, 0.8041], ["O", 0.1938, 0.3794, 0.9614]]}, "structure_after_r2scan": {"lattice_angstrom": [[9.567, 5.524, 0.0], [-9.567, 5.524, 0.0], [0.0, 0.0, 47.619]], "sites_fractional": [["Ga", 0.0036, 0.5006, 0.5903], ["Ga", 0.1685, 0.8324, 0.5912], ["Ga", 0.9933, 0.0007, 0.5921], ["Ga", 0.1685, 0.3343, 0.5833], ["Ga", 0.3393, 0.6713, 0.5913], ["Ga", 0.342, 0.1704, 0.5886], ["Ga", 0.5034, 0.4993, 0.5891], ["Ga", 0.6673, 0.8386, 0.5871], ["Ga", 0.5028, 0.9998, 0.5929], ["Ga", 0.6704, 0.3337, 0.5873], ["Ga", 0.8346, 0.6684, 0.583], ["Ga", 0.8337, 0.1664, 0.5898], ["N", 0.169, 0.6666, 0.5764], ["N", 0.3344, 0.9999, 0.5767], ["N", 0.1679, 0.1647, 0.5775], ["N", 0.337, 0.5013, 0.5762], ["N", 0.4996, 0.8353, 0.5753], ["N", 0.5046, 0.3356, 0.5739], ["N", 0.6672, 0.6685, 0.5754], ["N", 0.8361, 0.0042, 0.5743], ["N", 0.6686, 0.1664, 0.576], ["N", 0.8379, 0.5027, 0.5753], ["N", 0.002, 0.8379, 0.577], ["N", 0.0008, 0.3327, 0.5755], ["Ga", 0.1675, 0.6671, 0.5356], ["Ga", 0.3344, 0.9994, 0.5357], ["Ga", 0.1666, 0.1645, 0.5349], ["Ga", 0.3352, 0.5024, 0.5345], ["Ga", 0.499, 0.8343, 0.535], ["Ga", 0.5004, 0.3334, 0.534], ["Ga", 0.6655, 0.6671, 0.534], ["Ga", 0.834, 0.0011, 0.5344], ["Ga", 0.6658, 0.1648, 0.5352], ["Ga", 0.834, 0.499, 0.534], ["Ga", 0.0027, 0.8361, 0.5349], ["Ga", 0.9982, 0.3328, 0.5343], ["N", 0.0, 0.5, 0.5212], ["N", 0.1667, 0.8333, 0.5212], ["N", 0.0, 0.0, 0.5212], ["N", 0.1667, 0.3333, 0.5212], ["N", 0.3333, 0.6667, 0.5212], ["N", 0.3333, 0.1667, 0.5212], ["N", 0.5, 0.5, 0.5212], ["N", 0.6667, 0.8333, 0.5212], ["N", 0.5, 0.0, 0.5212], ["N", 0.6667, 0.3333, 0.5212], ["N", 0.8333, 0.6667, 0.5212], ["N", 0.8333, 0.1667, 0.5212], ["Ga", 0.0, 0.5, 0.4801], ["Ga", 0.1667, 0.8333, 0.4801], ["Ga", 0.0, 0.0, 0.4801], ["Ga", 0.1667, 0.3333, 0.4801], ["Ga", 0.3333, 0.6667, 0.4801], ["Ga", 0.3333, 0.1667, 0.4801], ["Ga", 0.5, 0.5, 0.4801], ["Ga", 0.6667, 0.8333, 0.4801], ["Ga", 0.5, 0.0, 0.4801], ["Ga", 0.6667, 0.3333, 0.4801], ["Ga", 0.8333, 0.6667, 0.4801], ["Ga", 0.8333, 0.1667, 0.4801], ["N", 0.1667, 0.6667, 0.4667], ["N", 0.3333, 1.0, 0.4667], ["N", 0.1667, 0.1667, 0.4667], ["N", 0.3333, 0.5, 0.4667], ["N", 0.5, 0.8333, 0.4667], ["N", 0.5, 0.3333, 0.4667], ["N", 0.6667, 0.6667, 0.4667], ["N", 0.8333, 1.0, 0.4667], ["N", 0.6667, 0.1667, 0.4667], ["N", 0.8333, 0.5, 0.4667], ["N", 0.0, 0.8333, 0.4667], ["N", 1.0, 0.3333, 0.4667], ["Ga", 0.1667, 0.6667, 0.4256], ["Ga", 0.3333, 1.0, 0.4256], ["Ga", 0.1667, 0.1667, 0.4256], ["Ga", 0.3333, 0.5, 0.4256], ["Ga", 0.5, 0.8333, 0.4256], ["Ga", 0.5, 0.3333, 0.4256], ["Ga", 0.6667, 0.6667, 0.4256], ["Ga", 0.8333, 1.0, 0.4256], ["Ga", 0.6667, 0.1667, 0.4256], ["Ga", 0.8333, 0.5, 0.4256], ["Ga", 0.0, 0.8333, 0.4256], ["Ga", 1.0, 0.3333, 0.4256], ["N", 0.0, 0.5, 0.4121], ["N", 0.1667, 0.8333, 0.4121], ["N", 0.0, 0.0, 0.4121], ["N", 0.1667, 0.3333, 0.4121], ["N", 0.3333, 0.6667, 0.4121], ["N", 0.3333, 0.1667, 0.4121], ["N", 0.5, 0.5, 0.4121], ["N", 0.6667, 0.8333, 0.4121], ["N", 0.5, 0.0, 0.4121], ["N", 0.6667, 0.3333, 0.4121], ["N", 0.8333, 0.6667, 0.4121], ["N", 0.8333, 0.1667, 0.4121], ["Ga", 0.0, 0.5, 0.371], ["Ga", 0.1667, 0.8333, 0.371], ["Ga", 0.0, 0.0, 0.371], ["Ga", 0.1667, 0.3333, 0.371], ["Ga", 0.3333, 0.6667, 0.371], ["Ga", 0.3333, 0.1667, 0.371], ["Ga", 0.5, 0.5, 0.371], ["Ga", 0.6667, 0.8333, 0.371], ["Ga", 0.5, 0.0, 0.371], ["Ga", 0.6667, 0.3333, 0.371], ["Ga", 0.8333, 0.6667, 0.371], ["Ga", 0.8333, 0.1667, 0.371], ["N", 0.1667, 0.6667, 0.3576], ["N", 0.3333, 1.0, 0.3576], ["N", 0.1667, 0.1667, 0.3576], ["N", 0.3333, 0.5, 0.3576], ["N", 0.5, 0.8333, 0.3576], ["N", 0.5, 0.3333, 0.3576], ["N", 0.6667, 0.6667, 0.3576], ["N", 0.8333, 1.0, 0.3576], ["N", 0.6667, 0.1667, 0.3576], ["N", 0.8333, 0.5, 0.3576], ["N", 0.0, 0.8333, 0.3576], ["N", 1.0, 0.3333, 0.3576], ["H", 0.3333, 1.0, 0.3362], ["H", 0.1667, 0.1667, 0.3362], ["H", 0.3333, 0.5, 0.3362], ["H", 0.5, 0.8333, 0.3362], ["H", 0.6667, 0.6667, 0.3362], ["H", 0.6667, 0.1667, 0.3362], ["H", 0.8333, 0.5, 0.3362], ["H", 0.0, 0.8333, 0.3362], ["H", 1.0, 0.3333, 0.3362], ["Ga", 0.0053, 0.5093, 0.0035], ["Ga", 0.1732, 0.8304, 0.9968], ["Ga", 0.0014, 0.0099, 0.999], ["Ga", 0.1716, 0.342, 0.9992], ["Ga", 0.3451, 0.67, 0.0018], ["Ga", 0.3248, 0.1604, 0.0013], ["Ga", 0.5017, 0.4975, 0.9996], ["Ga", 0.6722, 0.8337, 0.002], ["Ga", 0.4836, 0.9888, 0.0013], ["Ga", 0.6642, 0.327, 0.9986], ["Ga", 0.8305, 0.6623, 0.9988], ["Ga", 0.8317, 0.1681, 0.9968], ["N", 0.1764, 0.6683, 0.0142], ["N", 0.3259, 0.998, 0.0156], ["N", 0.1649, 0.1736, 0.0137], ["N", 0.3395, 0.5013, 0.0139], ["N", 0.5074, 0.8373, 0.015], ["N", 0.4979, 0.3281, 0.0126], ["N", 0.6655, 0.6617, 0.0143], ["N", 0.8349, 0.0076, 0.0139], ["N", 0.6599, 0.1593, 0.0113], ["N", 0.8324, 0.4952, 0.0135], ["N", 0.9989, 0.8365, 0.0109], ["N", 0.9994, 0.3364, 0.0121], ["Ga", 0.1688, 0.6683, 0.0549], ["Ga", 0.3318, 0.9993, 0.0553], ["Ga", 0.1657, 0.1672, 0.0543], ["Ga", 0.3343, 0.4997, 0.0545], ["Ga", 0.5016, 0.8344, 0.0552], ["Ga", 0.4996, 0.3326, 0.054], ["Ga", 0.6663, 0.6655, 0.0546], ["Ga", 0.834, 0.0017, 0.0543], ["Ga", 0.6659, 0.1653, 0.0534], ["Ga", 0.8323, 0.4994, 0.0546], ["Ga", 1.0, 0.8343, 0.0528], ["Ga", 0.9996, 0.3326, 0.0539], ["N", 0.0, 0.5, 0.068], ["N", 0.1667, 0.8333, 0.068], ["N", 0.0, 0.0, 0.068], ["N", 0.1667, 0.3333, 0.068], ["N", 0.3333, 0.6667, 0.068], ["N", 0.3333, 0.1667, 0.068], ["N", 0.5, 0.5, 0.068], ["N", 0.6667, 0.8333, 0.068], ["N", 0.5, 0.0, 0.068], ["N", 0.6667, 0.3333, 0.068], ["N", 0.8333, 0.6667, 0.068], ["N", 0.8333, 0.1667, 0.068], ["Ga", 0.0, 0.5, 0.1091], ["Ga", 0.1667, 0.8333, 0.1091], ["Ga", 0.0, 0.0, 0.1091], ["Ga", 0.1667, 0.3333, 0.1091], ["Ga", 0.3333, 0.6667, 0.1091], ["Ga", 0.3333, 0.1667, 0.1091], ["Ga", 0.5, 0.5, 0.1091], ["Ga", 0.6667, 0.8333, 0.1091], ["Ga", 0.5, 0.0, 0.1091], ["Ga", 0.6667, 0.3333, 0.1091], ["Ga", 0.8333, 0.6667, 0.1091], ["Ga", 0.8333, 0.1667, 0.1091], ["N", 0.1667, 0.6667, 0.1225], ["N", 0.3333, 1.0, 0.1225], ["N", 0.1667, 0.1667, 0.1225], ["N", 0.3333, 0.5, 0.1225], ["N", 0.5, 0.8333, 0.1225], ["N", 0.5, 0.3333, 0.1225], ["N", 0.6667, 0.6667, 0.1225], ["N", 0.8333, 1.0, 0.1225], ["N", 0.6667, 0.1667, 0.1225], ["N", 0.8333, 0.5, 0.1225], ["N", 0.0, 0.8333, 0.1225], ["N", 1.0, 0.3333, 0.1225], ["Ga", 0.1667, 0.6667, 0.1636], ["Ga", 0.3333, 1.0, 0.1636], ["Ga", 0.1667, 0.1667, 0.1636], ["Ga", 0.3333, 0.5, 0.1636], ["Ga", 0.5, 0.8333, 0.1636], ["Ga", 0.5, 0.3333, 0.1636], ["Ga", 0.6667, 0.6667, 0.1636], ["Ga", 0.8333, 1.0, 0.1636], ["Ga", 0.6667, 0.1667, 0.1636], ["Ga", 0.8333, 0.5, 0.1636], ["Ga", 0.0, 0.8333, 0.1636], ["Ga", 1.0, 0.3333, 0.1636], ["N", 0.0, 0.5, 0.1771], ["N", 0.1667, 0.8333, 0.1771], ["N", 0.0, 0.0, 0.1771], ["N", 0.1667, 0.3333, 0.1771], ["N", 0.3333, 0.6667, 0.1771], ["N", 0.3333, 0.1667, 0.1771], ["N", 0.5, 0.5, 0.1771], ["N", 0.6667, 0.8333, 0.1771], ["N", 0.5, 0.0, 0.1771], ["N", 0.6667, 0.3333, 0.1771], ["N", 0.8333, 0.6667, 0.1771], ["N", 0.8333, 0.1667, 0.1771], ["Ga", 0.0, 0.5, 0.2182], ["Ga", 0.1667, 0.8333, 0.2182], ["Ga", 0.0, 0.0, 0.2182], ["Ga", 0.1667, 0.3333, 0.2182], ["Ga", 0.3333, 0.6667, 0.2182], ["Ga", 0.3333, 0.1667, 0.2182], ["Ga", 0.5, 0.5, 0.2182], ["Ga", 0.6667, 0.8333, 0.2182], ["Ga", 0.5, 0.0, 0.2182], ["Ga", 0.6667, 0.3333, 0.2182], ["Ga", 0.8333, 0.6667, 0.2182], ["Ga", 0.8333, 0.1667, 0.2182], ["N", 0.1667, 0.6667, 0.2316], ["N", 0.3333, 1.0, 0.2316], ["N", 0.1667, 0.1667, 0.2316], ["N", 0.3333, 0.5, 0.2316], ["N", 0.5, 0.8333, 0.2316], ["N", 0.5, 0.3333, 0.2316], ["N", 0.6667, 0.6667, 0.2316], ["N", 0.8333, 1.0, 0.2316], ["N", 0.6667, 0.1667, 0.2316], ["N", 0.8333, 0.5, 0.2316], ["N", 0.0, 0.8333, 0.2316], ["N", 1.0, 0.3333, 0.2316], ["H", 0.3333, 1.0, 0.253], ["H", 0.1667, 0.1667, 0.253], ["H", 0.3333, 0.5, 0.253], ["H", 0.5, 0.8333, 0.253], ["H", 0.6667, 0.6667, 0.253], ["H", 0.6667, 0.1667, 0.253], ["H", 0.8333, 0.5, 0.253], ["H", 0.0, 0.8333, 0.253], ["H", 1.0, 0.3333, 0.253], ["O", 0.9947, 0.4785, 0.6277], ["O", 0.4808, 0.6557, 0.6897], ["O", 0.6431, 0.4616, 0.9152], ["O", 0.8301, 0.2403, 0.6961], ["O", 0.9308, 0.8209, 0.943], ["O", 0.0869, 0.6087, 0.8699], ["Ho", 0.1926, 0.8597, 0.7381], ["O", 0.335, 0.2081, 0.8741], ["O", 0.9726, 0.6456, 0.9143], ["O", 0.1586, 0.1174, 0.9173], ["Ho", 0.3402, 0.7865, 0.8747], ["O", 0.866, 0.1807, 0.8957], ["Si", 0.4202, 0.1338, 0.8865], ["O", 0.1948, 0.7949, 0.834], ["O", 0.6946, 0.6325, 0.749], ["Si", 0.9155, 0.2301, 0.7222], ["Ho", 0.5226, 0.8212, 0.6621], ["O", 0.7474, 0.972, 0.6711], ["Ho", 0.3661, 0.5336, 0.9318], ["Si", 0.6688, 0.8055, 0.8956], ["Si", 0.0326, 0.7592, 0.9386], ["O", 0.9782, 0.7826, 0.7325], ["O", 0.9926, 0.3179, 0.8473], ["O", 0.5279, 0.2945, 0.7221], ["O", 0.0714, 0.1563, 0.8692], ["O", 0.0225, 0.3969, 0.732], ["O", 0.3886, 0.2009, 0.6265], ["O", 0.0733, 0.0978, 0.7685], ["O", 0.4165, 0.2986, 0.7683], ["Si", 0.8314, 0.6266, 0.8023], ["O", 0.6136, 0.4649, 0.8611], ["O", 0.7944, 0.9194, 0.9157], ["O", 0.1632, 0.8227, 0.6293], ["O", 0.4, 0.1277, 0.9208], ["O", 0.9164, 0.6428, 0.8316], ["O", 0.8411, 0.2879, 0.8031], ["Si", 0.8445, 0.9009, 0.9466], ["O", 0.4141, 0.3873, 0.8192], ["Ho", 0.6892, 0.1642, 0.9255], ["Si", 0.2442, 0.0539, 0.9346], ["O", 0.6352, 0.3109, 0.9588], ["O", 0.5479, 0.3365, 0.6704], ["O", 0.5548, 0.6679, 0.9098], ["Ho", 0.8342, 0.338, 0.6586], ["O", 0.6804, 0.8667, 0.6244], ["Si", 0.5292, 0.3456, 0.6375], ["O", 0.8272, 0.0519, 0.8454], ["O", 0.3269, 0.7276, 0.919], ["O", 0.3772, 0.6822, 0.8421], ["Si", 0.5682, 0.4297, 0.8283], ["Si", 0.0599, 0.6418, 0.8374], ["O", 0.5586, 0.956, 0.9356], ["Ho", 0.2023, 0.5634, 0.7695], ["Si", 0.6368, 0.4569, 0.9491], ["Si", 0.8498, 0.7671, 0.751], ["O", 0.067, 0.5339, 0.815], ["O", 0.7087, 0.8211, 0.9655], ["Ho", 0.028, 0.2523, 0.9331], ["O", 0.6283, 0.2418, 0.7675], ["Ho", 0.3288, 0.997, 0.6543], ["O", 0.3622, 0.378, 0.6969], ["O", 0.9966, 0.5255, 0.6836], ["Si", 0.0018, 0.3609, 0.8145], ["Si", 0.0927, 0.5216, 0.7089], ["O", 0.3843, 0.9927, 0.8724], ["Si", 0.6734, 0.4114, 0.8856], ["Si", 0.728, 0.3314, 0.793], ["Si", 0.2086, 0.2191, 0.8891], ["Si", 0.7024, 0.8942, 0.8491], ["Si", 0.985, 0.5264, 0.8975], ["O", 0.7484, 0.7962, 0.8667], ["O", 0.7686, 0.5801, 0.9643], ["O", 0.823, 0.497, 0.7844], ["O", 0.2111, 0.5055, 0.6904], ["O", 0.8344, 0.9041, 0.7466], ["O", 0.0051, 0.1495, 0.7169], ["O", 0.3312, 0.8306, 0.6757], ["O", 0.4326, 0.8967, 0.8092], ["O", 0.8367, 0.2059, 0.9584], ["O", 0.3501, 0.6686, 0.6289], ["Ho", 0.5055, 0.5323, 0.77], ["O", 0.667, 0.5764, 0.8102], ["O", 0.9561, 0.0054, 0.6293], ["O", 0.0643, 0.7046, 0.9677], ["O", 0.413, 0.6588, 0.7877], ["O", 0.9623, 0.0481, 0.9614], ["O", 0.0332, 0.4425, 0.9167], ["O", 0.5985, 0.887, 0.8763], ["O", 0.6269, 0.3253, 0.8189], ["O", 0.8333, 0.1575, 0.6288], ["O", 0.5251, 0.4807, 0.6262], ["O", 0.1721, 0.6561, 0.7289], ["Si", 0.4584, 0.7638, 0.8145], ["O", 0.4969, 0.4635, 0.9597], ["Si", 0.2804, 0.886, 0.8054], ["O", 0.6721, 0.3467, 0.6261], ["Si", 0.8139, 0.0027, 0.6409], ["O", 0.4988, 0.9981, 0.6305], ["O", 0.5906, 0.2391, 0.886], ["O", 0.8518, 0.147, 0.7518], ["O", 0.4089, 0.6937, 0.9649], ["O", 0.2397, 0.3646, 0.9023], ["Si", 0.4276, 0.2758, 0.696], ["Ho", 0.2395, 0.196, 0.7975], ["Ho", 0.1745, 0.6502, 0.6528], ["O", 0.6273, 0.8356, 0.8196], ["O", 0.83, 0.4376, 0.8833], ["O", 0.3738, 0.0519, 0.748], ["O", 0.3451, 0.5243, 0.7389], ["O", 0.3596, 0.8944, 0.9698], ["O", 0.2442, 0.0815, 0.9672], ["Si", 0.4829, 0.213, 0.7522], ["O", 0.8985, 0.7674, 0.7846], ["O", 0.1169, 0.3558, 0.7948], ["Si", 0.9339, 0.177, 0.866], ["O", 0.3178, 0.1171, 0.6882], ["Si", 0.4134, 0.8234, 0.9459], ["Si", 0.9478, 0.068, 0.748], ["Si", 0.3592, 0.5206, 0.7046], ["O", 0.207, 0.7769, 0.779], ["O", 0.1773, 0.8906, 0.9266], ["O", 0.2729, 0.0257, 0.8053], ["O", 0.1914, 0.38, 0.9616]]}, "definitions": "The barrier for holes is the channel's valence edge less the insulator's, and that for electrons is the insulator's conduction edge less the channel's. By our own rule, the glass's valence edge passes over one filled level for every 20 anions, which in oxides usually puts it 0.2 to 0.7 eV under the highest, and with nitrogen can put it further. Its conduction edge passes over up to as many empty levels that are spread over fewer than ten atoms.", "run_times": ["r²SCAN and HSE06 on the channel's crystal in our DFT code (4 atoms): 11 s on 16 vCPUs (Intel Xeon).", "melt, quench and vibrations of the glass with PET-MAD, 6 runs (114 atoms): 1,840 to 2,635 s each on 4 vCPUs (AMD EPYC).", "r²SCAN relaxation of the glass in our DFT code, 6 runs (114 atoms): 258 to 457 s each on 16 vCPUs (Intel Xeon).", "levels of the glass in our DFT code, once with HSE06 and twice with dielectric-dependent PBE0, 6 runs (114 atoms): 359 to 662 s each on 16 vCPUs (Intel Xeon).", "melt and quench of the insulator on the channel with PET-MAD, 10 runs (291 atoms): 705 to 2,566 s each on 16 vCPUs (AMD EPYC, Intel Xeon).", "r²SCAN relaxation of the stack in our DFT code, 10 runs (381 atoms): 443 to 1,013 s each on 16 vCPUs (Intel Xeon)."]}